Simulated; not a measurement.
{"material": "amorphous Y₀.₆Zr₀.₄O₁.₇ on GaN", "family": "amorphous insulators on GaN and silicon carbide", "design": {"channel": "GaN", "host": "Y", "guest": "Zr", "share": 0.4, "nitrogen": 0}, "what": "one periodic stack of amorphous Y₀.₆Zr₀.₄O₁.₇ and GaN(0001), with two interfaces", "formula": "Ga120Y24Zr16H18N120O77", "method": "Quenched from the melt with the learned potential PET-MAD, and partly relaxed in r²SCAN with the channel's inner planes held. The barriers use this stack's line-up, HSE06 edges for the channel, and dielectric-dependent PBE0 edges for the vibrating glass. The channel is two mirrored halves, whose backs are capped with hydrogen and face each other across a gap.", "check_against_measurements": {"summary": "Barriers for holes were compared with 18 photoemission values from three groups, mostly of simple oxides on GaN. A change of insulator within one group's values was 0.63 eV off, against 1.03 eV for predicting no change, but among the metal oxides alone it was hardly better than predicting no change. Barriers for electrons failed the same check (1.6 eV off, no better than no change), and oxynitrides, the interface's own dipole and the other properties are unchecked.", "properties": {"barrier for holes": {"bar": "missed, with an error in a change of 0.63 eV, where 0.5 was allowed and predicting no change gives 1.03", "least_change_taken_as_resolved": "0.65 eV"}}, "failed": {"barrier for electrons": "an error in a change of 1.63 eV, against a bar of 0.50 and 1.60 for predicting no change"}}, "known_limit": "Against 12 measured cases on GaN and SiC, ten of this method's conduction edges were within about 0.8 eV, as often high as low. MgO's was about 3 eV too low, and that of an oxide of Al and Ti 1.5 eV too high. So a change in the barrier for electrons between insulators was no better than predicting none.", "caveats": ["By our own rule, a cell is partly crystallised if its cations' strongest Bragg peak is over half a perfect crystal's. Glassy ones have 0.15 to 0.4 of it, and some lie between.", "The hybrid's gaps of these glasses can miss those of real films by about 2 eV either way. Silica's is 9.9 eV against a measured 8.9 (Afanas'ev and Stesmans, 2000), and MgO's barriers on GaN are 2.3 eV for holes and 0.1 for electrons, against a measured 1.2 and 2.8 (Supardan and colleagues, 2019)."], "quench_ps": 13.8, "partly_crystallised": false, "strongest_bragg_peak_of_the_cations": 0.24, "barriers_ev": {"electrons": 1.745, "holes": 0.931}, "r2scan_gap_at_one_k_point_ev": 2.199, "largest_force_left_ev_angstrom": 0.093, "structure_from_learned_potential": {"lattice_angstrom": [[9.567, 5.524, 0.0], [-9.567, 5.524, 0.0], [0.0, 0.0, 46.084]], "sites_fractional": [["Ga", 0.9924, 0.5056, 0.6092], ["Ga", 0.1612, 0.8336, 0.6101], ["Ga", 0.9984, 0.9984, 0.6093], ["Ga", 0.1585, 0.334, 0.609], ["Ga", 0.3249, 0.6628, 0.6107], ["Ga", 0.3305, 0.1726, 0.6099], ["Ga", 0.4906, 0.4987, 0.6087], ["Ga", 0.6633, 0.8349, 0.6005], ["Ga", 0.4967, 0.9999, 0.611], ["Ga", 0.6617, 0.3287, 0.6067], ["Ga", 0.8268, 0.6643, 0.6082], ["Ga", 0.8296, 0.1719, 0.6064], ["N", 0.1642, 0.67, 0.5954], ["N", 0.3303, 0.0023, 0.5969], ["N", 0.1618, 0.1681, 0.5951], ["N", 0.3264, 0.4994, 0.5949], ["N", 0.4932, 0.8311, 0.5954], ["N", 0.496, 0.3351, 0.5946], ["N", 0.6597, 0.6654, 0.5946], ["N", 0.8323, 0.0018, 0.5946], ["N", 0.6588, 0.1612, 0.5935], ["N", 0.8258, 0.4987, 0.5938], ["N", 0.9942, 0.8311, 0.5947], ["N", 0.997, 0.3401, 0.5944], ["Ga", 0.1663, 0.6672, 0.553], ["Ga", 0.3329, 0.0005, 0.5536], ["Ga", 0.1667, 0.1674, 0.5528], ["Ga", 0.3322, 0.5, 0.5527], ["Ga", 0.4964, 0.833, 0.5521], ["Ga", 0.499, 0.3331, 0.5525], ["Ga", 0.6659, 0.6643, 0.5515], ["Ga", 0.8357, 0.002, 0.5515], ["Ga", 0.6651, 0.1655, 0.5519], ["Ga", 0.833, 0.4996, 0.5521], ["Ga", 0.9999, 0.8331, 0.5526], ["Ga", 0.0008, 0.3354, 0.5524], ["N", 0.0, 0.5, 0.5386], ["N", 0.1667, 0.8333, 0.5386], ["N", 0.0, 0.0, 0.5386], ["N", 0.1667, 0.3333, 0.5386], ["N", 0.3333, 0.6667, 0.5386], ["N", 0.3333, 0.1667, 0.5386], ["N", 0.5, 0.5, 0.5386], ["N", 0.6667, 0.8333, 0.5386], ["N", 0.5, 0.0, 0.5386], ["N", 0.6667, 0.3333, 0.5386], ["N", 0.8333, 0.6667, 0.5386], ["N", 0.8333, 0.1667, 0.5386], ["Ga", 0.0, 0.5, 0.4961], ["Ga", 0.1667, 0.8333, 0.4961], ["Ga", 0.0, 0.0, 0.4961], ["Ga", 0.1667, 0.3333, 0.4961], ["Ga", 0.3333, 0.6667, 0.4961], ["Ga", 0.3333, 0.1667, 0.4961], ["Ga", 0.5, 0.5, 0.4961], ["Ga", 0.6667, 0.8333, 0.4961], ["Ga", 0.5, 0.0, 0.4961], ["Ga", 0.6667, 0.3333, 0.4961], ["Ga", 0.8333, 0.6667, 0.4961], ["Ga", 0.8333, 0.1667, 0.4961], ["N", 0.1667, 0.6667, 0.4822], ["N", 0.3333, 1.0, 0.4822], ["N", 0.1667, 0.1667, 0.4822], ["N", 0.3333, 0.5, 0.4822], ["N", 0.5, 0.8333, 0.4822], ["N", 0.5, 0.3333, 0.4822], ["N", 0.6667, 0.6667, 0.4822], ["N", 0.8333, 1.0, 0.4822], ["N", 0.6667, 0.1667, 0.4822], ["N", 0.8333, 0.5, 0.4822], ["N", 0.0, 0.8333, 0.4822], ["N", 1.0, 0.3333, 0.4822], ["Ga", 0.1667, 0.6667, 0.4398], ["Ga", 0.3333, 1.0, 0.4398], ["Ga", 0.1667, 0.1667, 0.4398], ["Ga", 0.3333, 0.5, 0.4398], ["Ga", 0.5, 0.8333, 0.4398], ["Ga", 0.5, 0.3333, 0.4398], ["Ga", 0.6667, 0.6667, 0.4398], ["Ga", 0.8333, 1.0, 0.4398], ["Ga", 0.6667, 0.1667, 0.4398], ["Ga", 0.8333, 0.5, 0.4398], ["Ga", 0.0, 0.8333, 0.4398], ["Ga", 1.0, 0.3333, 0.4398], ["N", 0.0, 0.5, 0.4259], ["N", 0.1667, 0.8333, 0.4259], ["N", 0.0, 0.0, 0.4259], ["N", 0.1667, 0.3333, 0.4259], ["N", 0.3333, 0.6667, 0.4259], ["N", 0.3333, 0.1667, 0.4259], ["N", 0.5, 0.5, 0.4259], ["N", 0.6667, 0.8333, 0.4259], ["N", 0.5, 0.0, 0.4259], ["N", 0.6667, 0.3333, 0.4259], ["N", 0.8333, 0.6667, 0.4259], ["N", 0.8333, 0.1667, 0.4259], ["Ga", 0.0, 0.5, 0.3834], ["Ga", 0.1667, 0.8333, 0.3834], ["Ga", 0.0, 0.0, 0.3834], ["Ga", 0.1667, 0.3333, 0.3834], ["Ga", 0.3333, 0.6667, 0.3834], ["Ga", 0.3333, 0.1667, 0.3834], ["Ga", 0.5, 0.5, 0.3834], ["Ga", 0.6667, 0.8333, 0.3834], ["Ga", 0.5, 0.0, 0.3834], ["Ga", 0.6667, 0.3333, 0.3834], ["Ga", 0.8333, 0.6667, 0.3834], ["Ga", 0.8333, 0.1667, 0.3834], ["N", 0.1667, 0.6667, 0.3695], ["N", 0.3333, 1.0, 0.3695], ["N", 0.1667, 0.1667, 0.3695], ["N", 0.3333, 0.5, 0.3695], ["N", 0.5, 0.8333, 0.3695], ["N", 0.5, 0.3333, 0.3695], ["N", 0.6667, 0.6667, 0.3695], ["N", 0.8333, 1.0, 0.3695], ["N", 0.6667, 0.1667, 0.3695], ["N", 0.8333, 0.5, 0.3695], ["N", 0.0, 0.8333, 0.3695], ["N", 1.0, 0.3333, 0.3695], ["H", 0.3333, 1.0, 0.3474], ["H", 0.1667, 0.1667, 0.3474], ["H", 0.3333, 0.5, 0.3474], ["H", 0.5, 0.8333, 0.3474], ["H", 0.6667, 0.6667, 0.3474], ["H", 0.6667, 0.1667, 0.3474], ["H", 0.8333, 0.5, 0.3474], ["H", 0.0, 0.8333, 0.3474], ["H", 1.0, 0.3333, 0.3474], ["Ga", 0.0028, 0.5003, 0.9997], ["Ga", 0.1594, 0.8214, 0.999], ["Ga", 0.0027, 0.9991, 0.9957], ["Ga", 0.1671, 0.3283, 0.0013], ["Ga", 0.3327, 0.6608, 0.0007], ["Ga", 0.3306, 0.1633, 0.0008], ["Ga", 0.5064, 0.4985, 0.0002], ["Ga", 0.6643, 0.8329, 0.9976], ["Ga", 0.4992, 0.0065, 0.9983], ["Ga", 0.6767, 0.3384, 0.0012], ["Ga", 0.8325, 0.6688, 0.0006], ["Ga", 0.8326, 0.1648, 0.0077], ["N", 0.168, 0.6624, 0.0147], ["N", 0.3284, 0.9936, 0.0132], ["N", 0.1638, 0.1616, 0.0143], ["N", 0.3365, 0.4948, 0.0144], ["N", 0.499, 0.836, 0.012], ["N", 0.5032, 0.3301, 0.0137], ["N", 0.6656, 0.6694, 0.0139], ["N", 0.8342, 0.9973, 0.0125], ["N", 0.6675, 0.1674, 0.015], ["N", 0.8394, 0.5052, 0.0149], ["N", 0.9995, 0.8349, 0.0132], ["N", 0.0008, 0.3324, 0.0141], ["Ga", 0.167, 0.6668, 0.0565], ["Ga", 0.3323, 0.9985, 0.0557], ["Ga", 0.1658, 0.165, 0.0562], ["Ga", 0.3343, 0.4995, 0.0564], ["Ga", 0.5001, 0.8341, 0.0553], ["Ga", 0.5001, 0.333, 0.0562], ["Ga", 0.6665, 0.667, 0.0562], ["Ga", 0.834, 0.9971, 0.0562], ["Ga", 0.6648, 0.1665, 0.0575], ["Ga", 0.8346, 0.5013, 0.0566], ["Ga", 0.0005, 0.8341, 0.0556], ["Ga", 0.0019, 0.3354, 0.0572], ["N", 0.0, 0.5, 0.0702], ["N", 0.1667, 0.8333, 0.0702], ["N", 0.0, 0.0, 0.0702], ["N", 0.1667, 0.3333, 0.0702], ["N", 0.3333, 0.6667, 0.0702], ["N", 0.3333, 0.1667, 0.0702], ["N", 0.5, 0.5, 0.0702], ["N", 0.6667, 0.8333, 0.0702], ["N", 0.5, 0.0, 0.0702], ["N", 0.6667, 0.3333, 0.0702], ["N", 0.8333, 0.6667, 0.0702], ["N", 0.8333, 0.1667, 0.0702], ["Ga", 0.0, 0.5, 0.1127], ["Ga", 0.1667, 0.8333, 0.1127], ["Ga", 0.0, 0.0, 0.1127], ["Ga", 0.1667, 0.3333, 0.1127], ["Ga", 0.3333, 0.6667, 0.1127], ["Ga", 0.3333, 0.1667, 0.1127], ["Ga", 0.5, 0.5, 0.1127], ["Ga", 0.6667, 0.8333, 0.1127], ["Ga", 0.5, 0.0, 0.1127], ["Ga", 0.6667, 0.3333, 0.1127], ["Ga", 0.8333, 0.6667, 0.1127], ["Ga", 0.8333, 0.1667, 0.1127], ["N", 0.1667, 0.6667, 0.1266], ["N", 0.3333, 1.0, 0.1266], ["N", 0.1667, 0.1667, 0.1266], ["N", 0.3333, 0.5, 0.1266], ["N", 0.5, 0.8333, 0.1266], ["N", 0.5, 0.3333, 0.1266], ["N", 0.6667, 0.6667, 0.1266], ["N", 0.8333, 1.0, 0.1266], ["N", 0.6667, 0.1667, 0.1266], ["N", 0.8333, 0.5, 0.1266], ["N", 0.0, 0.8333, 0.1266], ["N", 1.0, 0.3333, 0.1266], ["Ga", 0.1667, 0.6667, 0.1691], ["Ga", 0.3333, 1.0, 0.1691], ["Ga", 0.1667, 0.1667, 0.1691], ["Ga", 0.3333, 0.5, 0.1691], ["Ga", 0.5, 0.8333, 0.1691], ["Ga", 0.5, 0.3333, 0.1691], ["Ga", 0.6667, 0.6667, 0.1691], ["Ga", 0.8333, 1.0, 0.1691], ["Ga", 0.6667, 0.1667, 0.1691], ["Ga", 0.8333, 0.5, 0.1691], ["Ga", 0.0, 0.8333, 0.1691], ["Ga", 1.0, 0.3333, 0.1691], ["N", 0.0, 0.5, 0.183], ["N", 0.1667, 0.8333, 0.183], ["N", 0.0, 0.0, 0.183], ["N", 0.1667, 0.3333, 0.183], ["N", 0.3333, 0.6667, 0.183], ["N", 0.3333, 0.1667, 0.183], ["N", 0.5, 0.5, 0.183], ["N", 0.6667, 0.8333, 0.183], ["N", 0.5, 0.0, 0.183], ["N", 0.6667, 0.3333, 0.183], ["N", 0.8333, 0.6667, 0.183], ["N", 0.8333, 0.1667, 0.183], ["Ga", 0.0, 0.5, 0.2254], ["Ga", 0.1667, 0.8333, 0.2254], ["Ga", 0.0, 0.0, 0.2254], ["Ga", 0.1667, 0.3333, 0.2254], ["Ga", 0.3333, 0.6667, 0.2254], ["Ga", 0.3333, 0.1667, 0.2254], ["Ga", 0.5, 0.5, 0.2254], ["Ga", 0.6667, 0.8333, 0.2254], ["Ga", 0.5, 0.0, 0.2254], ["Ga", 0.6667, 0.3333, 0.2254], ["Ga", 0.8333, 0.6667, 0.2254], ["Ga", 0.8333, 0.1667, 0.2254], ["N", 0.1667, 0.6667, 0.2393], ["N", 0.3333, 1.0, 0.2393], ["N", 0.1667, 0.1667, 0.2393], ["N", 0.3333, 0.5, 0.2393], ["N", 0.5, 0.8333, 0.2393], ["N", 0.5, 0.3333, 0.2393], ["N", 0.6667, 0.6667, 0.2393], ["N", 0.8333, 1.0, 0.2393], ["N", 0.6667, 0.1667, 0.2393], ["N", 0.8333, 0.5, 0.2393], ["N", 0.0, 0.8333, 0.2393], ["N", 1.0, 0.3333, 0.2393], ["H", 0.3333, 1.0, 0.2615], ["H", 0.1667, 0.1667, 0.2615], ["H", 0.3333, 0.5, 0.2615], ["H", 0.5, 0.8333, 0.2615], ["H", 0.6667, 0.6667, 0.2615], ["H", 0.6667, 0.1667, 0.2615], ["H", 0.8333, 0.5, 0.2615], ["H", 0.0, 0.8333, 0.2615], ["H", 1.0, 0.3333, 0.2615], ["Y", 0.1866, 0.6418, 0.9281], ["Zr", 0.3424, 0.6298, 0.7405], ["O", 0.527, 0.0634, 0.9599], ["Zr", 0.9618, 0.6896, 0.6762], ["O", 0.3225, 0.7664, 0.7126], ["O", 0.25, 0.6638, 0.8753], ["O", 0.2425, 0.1897, 0.747], ["O", 0.5963, 0.6131, 0.8756], ["Zr", 0.1814, 0.0182, 0.6753], ["Zr", 0.6818, 0.7785, 0.8431], ["O", 0.3275, 0.9212, 0.8267], ["O", 0.3525, 0.0203, 0.7635], ["O", 0.9608, 0.3058, 0.7026], ["O", 0.1469, 0.1749, 0.6947], ["O", 0.8748, 0.7337, 0.906], ["O", 0.0434, 0.861, 0.7027], ["Y", 0.3603, 0.9001, 0.8748], ["O", 0.1482, 0.3406, 0.6495], ["O", 0.8864, 0.2641, 0.8476], ["O", 0.8816, 0.3747, 0.7825], ["Y", 0.574, 0.9444, 0.9303], ["O", 0.0867, 0.9209, 0.7885], ["O", 0.9084, 0.8303, 0.8401], ["Zr", 0.3353, 0.4621, 0.9401], ["Zr", 0.8626, 0.5333, 0.9384], ["O", 0.6008, 0.9368, 0.7716], ["O", 0.0021, 0.6502, 0.761], ["O", 0.3993, 0.3591, 0.9077], ["O", 0.5152, 0.3162, 0.8514], ["O", 0.4035, 0.1139, 0.8985], ["Y", 0.0874, 0.26, 0.8382], ["O", 0.1173, 0.2335, 0.7926], ["Zr", 0.3669, 0.5707, 0.8763], ["O", 0.0028, 0.0004, 0.6489], ["Zr", 0.4388, 0.9436, 0.7895], ["Y", 0.6364, 0.4555, 0.6711], ["O", 0.6629, 0.8412, 0.9576], ["O", 0.4316, 0.2992, 0.7933], ["O", 0.1288, 0.7826, 0.9598], ["O", 0.0385, 0.6079, 0.7051], ["O", 0.8856, 0.1139, 0.754], ["Y", 0.0942, 0.2685, 0.7401], ["O", 0.4694, 0.6832, 0.8374], ["O", 0.0445, 0.6718, 0.8198], ["O", 0.4569, 0.6545, 0.9151], ["O", 0.8021, 0.4791, 0.8428], ["Zr", 0.0813, 0.5497, 0.7886], ["O", 0.1625, 0.3163, 0.9612], ["Y", 0.0099, 0.5174, 0.8582], ["O", 0.1351, 0.8677, 0.8739], ["Zr", 0.1242, 0.877, 0.83], ["O", 0.66, 0.6087, 0.8168], ["O", 0.3204, 0.6545, 0.6504], ["O", 0.8361, 0.1874, 0.6452], ["O", 0.6908, 0.4364, 0.9103], ["Zr", 0.7832, 0.0856, 0.873], ["O", 0.758, 0.8755, 0.8835], ["O", 0.3384, 0.8604, 0.9208], ["Y", 0.941, 0.1268, 0.675], ["Zr", 0.9659, 0.9059, 0.8824], ["Y", 0.214, 0.9734, 0.935], ["O", 0.9821, 0.1138, 0.8752], ["O", 0.1339, 0.4763, 0.8239], ["Zr", 0.3245, 0.213, 0.8758], ["O", 0.516, 0.4918, 0.9592], ["O", 0.9873, 0.5442, 0.6481], ["O", 0.8001, 0.6472, 0.6476], ["O", 0.3132, 0.6138, 0.9621], ["O", 0.5987, 0.1411, 0.8014], ["O", 0.1963, 0.4331, 0.9066], ["O", 0.471, 0.3873, 0.7051], ["O", 0.0012, 0.4965, 0.96], ["O", 0.6562, 0.2783, 0.7125], ["Y", 0.0245, 0.1735, 0.9267], ["O", 0.0131, 0.0101, 0.956], ["Y", 0.6733, 0.1621, 0.6755], ["O", 0.1429, 0.0775, 0.9036], ["O", 0.7078, 0.4808, 0.7654], ["Y", 0.8673, 0.7049, 0.7878], ["Y", 0.5203, 0.2661, 0.9368], ["O", 0.7841, 0.5786, 0.7046], ["Y", 0.7925, 0.1387, 0.7942], ["O", 0.3285, 0.0337, 0.703], ["Y", 0.1143, 0.4986, 0.6777], ["Y", 0.4751, 0.8074, 0.6794], ["Y", 0.181, 0.8272, 0.735], ["Y", 0.7216, 0.9173, 0.7376], ["O", 0.1381, 0.8431, 0.65], ["O", 0.5096, 0.9833, 0.6504], ["O", 0.199, 0.1051, 0.8373], ["Zr", 0.6674, 0.4815, 0.8702], ["O", 0.8115, 0.6584, 0.9608], ["O", 0.5761, 0.9785, 0.8821], ["O", 0.7457, 0.9784, 0.8301], ["O", 0.7125, 0.9898, 0.6923], ["O", 0.2696, 0.4726, 0.7057], ["Zr", 0.2301, 0.1383, 0.788], ["Y", 0.6162, 0.5759, 0.7368], ["Y", 0.4304, 0.4932, 0.8099], ["O", 0.145, 0.4778, 0.7543], ["O", 0.2889, 0.738, 0.7724], ["Y", 0.6502, 0.354, 0.8064], ["O", 0.9843, 0.5494, 0.9038], ["O", 0.7117, 0.3604, 0.962], ["Zr", 0.3104, 0.3568, 0.6766], ["O", 0.6508, 0.3047, 0.646], ["O", 0.3279, 0.1594, 0.961], ["O", 0.8054, 0.119, 0.9172], ["O", 0.4755, 0.4873, 0.6488], ["O", 0.3052, 0.3869, 0.8526], ["Y", 0.6788, 0.6951, 0.9278], ["O", 0.3191, 0.1915, 0.65], ["Y", 0.8564, 0.4498, 0.7341], ["O", 0.5377, 0.7147, 0.7169], ["O", 0.4408, 0.5553, 0.7655], ["O", 0.7775, 0.771, 0.7554], ["Y", 0.4427, 0.2019, 0.732]]}, "structure_after_r2scan": {"lattice_angstrom": [[9.567, 5.524, 0.0], [-9.567, 5.524, 0.0], [0.0, 0.0, 46.084]], "sites_fractional": [["Ga", 0.9946, 0.5042, 0.6097], ["Ga", 0.1632, 0.8329, 0.6101], ["Ga", 0.0004, 0.998, 0.6101], ["Ga", 0.1611, 0.3328, 0.6095], ["Ga", 0.3273, 0.6618, 0.6105], ["Ga", 0.3324, 0.1709, 0.6099], ["Ga", 0.4932, 0.4975, 0.6089], ["Ga", 0.6651, 0.8343, 0.6007], ["Ga", 0.4983, 0.9968, 0.6108], ["Ga", 0.663, 0.3267, 0.6069], ["Ga", 0.8295, 0.6642, 0.6088], ["Ga", 0.8317, 0.1711, 0.6072], ["N", 0.1656, 0.6689, 0.5955], ["N", 0.3325, 0.0013, 0.5968], ["N", 0.1637, 0.167, 0.5952], ["N", 0.3288, 0.4979, 0.595], ["N", 0.4946, 0.8291, 0.5949], ["N", 0.4979, 0.3339, 0.5946], ["N", 0.6621, 0.6646, 0.5949], ["N", 0.8345, 0.0015, 0.595], ["N", 0.6611, 0.1598, 0.5937], ["N", 0.8278, 0.4979, 0.5942], ["N", 0.996, 0.831, 0.595], ["N", 0.9992, 0.3391, 0.5948], ["Ga", 0.1664, 0.6671, 0.5532], ["Ga", 0.3332, 0.0004, 0.5537], ["Ga", 0.1668, 0.1673, 0.5531], ["Ga", 0.3323, 0.4997, 0.5529], ["Ga", 0.4967, 0.8328, 0.5521], ["Ga", 0.4993, 0.3329, 0.5526], ["Ga", 0.6662, 0.6642, 0.5518], ["Ga", 0.8361, 0.0023, 0.5519], ["Ga", 0.6655, 0.1654, 0.5521], ["Ga", 0.8333, 0.4996, 0.5524], ["Ga", 1.0, 0.8332, 0.5529], ["Ga", 0.001, 0.3354, 0.5527], ["N", 0.0, 0.5, 0.5386], ["N", 0.1667, 0.8333, 0.5386], ["N", 0.0, 0.0, 0.5386], ["N", 0.1667, 0.3333, 0.5386], ["N", 0.3333, 0.6667, 0.5386], ["N", 0.3333, 0.1667, 0.5386], ["N", 0.5, 0.5, 0.5386], ["N", 0.6667, 0.8333, 0.5386], ["N", 0.5, 0.0, 0.5386], ["N", 0.6667, 0.3333, 0.5386], ["N", 0.8333, 0.6667, 0.5386], ["N", 0.8333, 0.1667, 0.5386], ["Ga", 0.0, 0.5, 0.4961], ["Ga", 0.1667, 0.8333, 0.4961], ["Ga", 0.0, 0.0, 0.4961], ["Ga", 0.1667, 0.3333, 0.4961], ["Ga", 0.3333, 0.6667, 0.4961], ["Ga", 0.3333, 0.1667, 0.4961], ["Ga", 0.5, 0.5, 0.4961], ["Ga", 0.6667, 0.8333, 0.4961], ["Ga", 0.5, 0.0, 0.4961], ["Ga", 0.6667, 0.3333, 0.4961], ["Ga", 0.8333, 0.6667, 0.4961], ["Ga", 0.8333, 0.1667, 0.4961], ["N", 0.1667, 0.6667, 0.4822], ["N", 0.3333, 1.0, 0.4822], ["N", 0.1667, 0.1667, 0.4822], ["N", 0.3333, 0.5, 0.4822], ["N", 0.5, 0.8333, 0.4822], ["N", 0.5, 0.3333, 0.4822], ["N", 0.6667, 0.6667, 0.4822], ["N", 0.8333, 1.0, 0.4822], ["N", 0.6667, 0.1667, 0.4822], ["N", 0.8333, 0.5, 0.4822], ["N", 0.0, 0.8333, 0.4822], ["N", 1.0, 0.3333, 0.4822], ["Ga", 0.1667, 0.6667, 0.4398], ["Ga", 0.3333, 1.0, 0.4398], ["Ga", 0.1667, 0.1667, 0.4398], ["Ga", 0.3333, 0.5, 0.4398], ["Ga", 0.5, 0.8333, 0.4398], ["Ga", 0.5, 0.3333, 0.4398], ["Ga", 0.6667, 0.6667, 0.4398], ["Ga", 0.8333, 1.0, 0.4398], ["Ga", 0.6667, 0.1667, 0.4398], ["Ga", 0.8333, 0.5, 0.4398], ["Ga", 0.0, 0.8333, 0.4398], ["Ga", 1.0, 0.3333, 0.4398], ["N", 0.0, 0.5, 0.4259], ["N", 0.1667, 0.8333, 0.4259], ["N", 0.0, 0.0, 0.4259], ["N", 0.1667, 0.3333, 0.4259], ["N", 0.3333, 0.6667, 0.4259], ["N", 0.3333, 0.1667, 0.4259], ["N", 0.5, 0.5, 0.4259], ["N", 0.6667, 0.8333, 0.4259], ["N", 0.5, 0.0, 0.4259], ["N", 0.6667, 0.3333, 0.4259], ["N", 0.8333, 0.6667, 0.4259], ["N", 0.8333, 0.1667, 0.4259], ["Ga", 0.0, 0.5, 0.3834], ["Ga", 0.1667, 0.8333, 0.3834], ["Ga", 0.0, 0.0, 0.3834], ["Ga", 0.1667, 0.3333, 0.3834], ["Ga", 0.3333, 0.6667, 0.3834], ["Ga", 0.3333, 0.1667, 0.3834], ["Ga", 0.5, 0.5, 0.3834], ["Ga", 0.6667, 0.8333, 0.3834], ["Ga", 0.5, 0.0, 0.3834], ["Ga", 0.6667, 0.3333, 0.3834], ["Ga", 0.8333, 0.6667, 0.3834], ["Ga", 0.8333, 0.1667, 0.3834], ["N", 0.1667, 0.6667, 0.3695], ["N", 0.3333, 1.0, 0.3695], ["N", 0.1667, 0.1667, 0.3695], ["N", 0.3333, 0.5, 0.3695], ["N", 0.5, 0.8333, 0.3695], ["N", 0.5, 0.3333, 0.3695], ["N", 0.6667, 0.6667, 0.3695], ["N", 0.8333, 1.0, 0.3695], ["N", 0.6667, 0.1667, 0.3695], ["N", 0.8333, 0.5, 0.3695], ["N", 0.0, 0.8333, 0.3695], ["N", 1.0, 0.3333, 0.3695], ["H", 0.3333, 1.0, 0.3474], ["H", 0.1667, 0.1667, 0.3474], ["H", 0.3333, 0.5, 0.3474], ["H", 0.5, 0.8333, 0.3474], ["H", 0.6667, 0.6667, 0.3474], ["H", 0.6667, 0.1667, 0.3474], ["H", 0.8333, 0.5, 0.3474], ["H", 0.0, 0.8333, 0.3474], ["H", 1.0, 0.3333, 0.3474], ["Ga", 0.006, 0.5031, 0.9994], ["Ga", 0.1637, 0.8248, 0.9987], ["Ga", 0.0041, 0.0013, 0.9968], ["Ga", 0.1711, 0.3311, 0.0011], ["Ga", 0.3356, 0.6633, 0.0005], ["Ga", 0.3346, 0.1669, 0.0006], ["Ga", 0.5096, 0.5001, 0.0004], ["Ga", 0.6671, 0.8345, 0.9977], ["Ga", 0.5004, 0.0072, 0.9983], ["Ga", 0.6813, 0.3412, 0.0004], ["Ga", 0.8352, 0.6703, 0.0006], ["Ga", 0.8357, 0.1663, 0.0072], ["N", 0.1709, 0.6648, 0.0145], ["N", 0.3309, 0.9966, 0.0133], ["N", 0.1675, 0.1646, 0.0144], ["N", 0.3398, 0.4975, 0.0144], ["N", 0.5018, 0.8378, 0.0123], ["N", 0.508, 0.3327, 0.0138], ["N", 0.6686, 0.6711, 0.014], ["N", 0.8351, 0.9984, 0.0133], ["N", 0.6702, 0.1692, 0.0144], ["N", 0.8427, 0.507, 0.0149], ["N", 0.003, 0.8363, 0.0132], ["N", 0.0038, 0.3346, 0.0138], ["Ga", 0.1673, 0.6671, 0.0562], ["Ga", 0.3323, 0.9988, 0.0556], ["Ga", 0.1664, 0.1655, 0.0561], ["Ga", 0.3347, 0.4999, 0.0563], ["Ga", 0.5004, 0.8343, 0.0552], ["Ga", 0.5007, 0.3332, 0.0561], ["Ga", 0.6668, 0.6673, 0.0561], ["Ga", 0.8338, 0.9973, 0.0563], ["Ga", 0.665, 0.1668, 0.057], ["Ga", 0.8348, 0.5014, 0.0565], ["Ga", 0.001, 0.8342, 0.0555], ["Ga", 0.0022, 0.3357, 0.0569], ["N", 0.0, 0.5, 0.0702], ["N", 0.1667, 0.8333, 0.0702], ["N", 0.0, 0.0, 0.0702], ["N", 0.1667, 0.3333, 0.0702], ["N", 0.3333, 0.6667, 0.0702], ["N", 0.3333, 0.1667, 0.0702], ["N", 0.5, 0.5, 0.0702], ["N", 0.6667, 0.8333, 0.0702], ["N", 0.5, 0.0, 0.0702], ["N", 0.6667, 0.3333, 0.0702], ["N", 0.8333, 0.6667, 0.0702], ["N", 0.8333, 0.1667, 0.0702], ["Ga", 0.0, 0.5, 0.1127], ["Ga", 0.1667, 0.8333, 0.1127], ["Ga", 0.0, 0.0, 0.1127], ["Ga", 0.1667, 0.3333, 0.1127], ["Ga", 0.3333, 0.6667, 0.1127], ["Ga", 0.3333, 0.1667, 0.1127], ["Ga", 0.5, 0.5, 0.1127], ["Ga", 0.6667, 0.8333, 0.1127], ["Ga", 0.5, 0.0, 0.1127], ["Ga", 0.6667, 0.3333, 0.1127], ["Ga", 0.8333, 0.6667, 0.1127], ["Ga", 0.8333, 0.1667, 0.1127], ["N", 0.1667, 0.6667, 0.1266], ["N", 0.3333, 1.0, 0.1266], ["N", 0.1667, 0.1667, 0.1266], ["N", 0.3333, 0.5, 0.1266], ["N", 0.5, 0.8333, 0.1266], ["N", 0.5, 0.3333, 0.1266], ["N", 0.6667, 0.6667, 0.1266], ["N", 0.8333, 1.0, 0.1266], ["N", 0.6667, 0.1667, 0.1266], ["N", 0.8333, 0.5, 0.1266], ["N", 0.0, 0.8333, 0.1266], ["N", 1.0, 0.3333, 0.1266], ["Ga", 0.1667, 0.6667, 0.1691], ["Ga", 0.3333, 1.0, 0.1691], ["Ga", 0.1667, 0.1667, 0.1691], ["Ga", 0.3333, 0.5, 0.1691], ["Ga", 0.5, 0.8333, 0.1691], ["Ga", 0.5, 0.3333, 0.1691], ["Ga", 0.6667, 0.6667, 0.1691], ["Ga", 0.8333, 1.0, 0.1691], ["Ga", 0.6667, 0.1667, 0.1691], ["Ga", 0.8333, 0.5, 0.1691], ["Ga", 0.0, 0.8333, 0.1691], ["Ga", 1.0, 0.3333, 0.1691], ["N", 0.0, 0.5, 0.183], ["N", 0.1667, 0.8333, 0.183], ["N", 0.0, 0.0, 0.183], ["N", 0.1667, 0.3333, 0.183], ["N", 0.3333, 0.6667, 0.183], ["N", 0.3333, 0.1667, 0.183], ["N", 0.5, 0.5, 0.183], ["N", 0.6667, 0.8333, 0.183], ["N", 0.5, 0.0, 0.183], ["N", 0.6667, 0.3333, 0.183], ["N", 0.8333, 0.6667, 0.183], ["N", 0.8333, 0.1667, 0.183], ["Ga", 0.0, 0.5, 0.2254], ["Ga", 0.1667, 0.8333, 0.2254], ["Ga", 0.0, 0.0, 0.2254], ["Ga", 0.1667, 0.3333, 0.2254], ["Ga", 0.3333, 0.6667, 0.2254], ["Ga", 0.3333, 0.1667, 0.2254], ["Ga", 0.5, 0.5, 0.2254], ["Ga", 0.6667, 0.8333, 0.2254], ["Ga", 0.5, 0.0, 0.2254], ["Ga", 0.6667, 0.3333, 0.2254], ["Ga", 0.8333, 0.6667, 0.2254], ["Ga", 0.8333, 0.1667, 0.2254], ["N", 0.1667, 0.6667, 0.2393], ["N", 0.3333, 1.0, 0.2393], ["N", 0.1667, 0.1667, 0.2393], ["N", 0.3333, 0.5, 0.2393], ["N", 0.5, 0.8333, 0.2393], ["N", 0.5, 0.3333, 0.2393], ["N", 0.6667, 0.6667, 0.2393], ["N", 0.8333, 1.0, 0.2393], ["N", 0.6667, 0.1667, 0.2393], ["N", 0.8333, 0.5, 0.2393], ["N", 0.0, 0.8333, 0.2393], ["N", 1.0, 0.3333, 0.2393], ["H", 0.3333, 1.0, 0.2615], ["H", 0.1667, 0.1667, 0.2615], ["H", 0.3333, 0.5, 0.2615], ["H", 0.5, 0.8333, 0.2615], ["H", 0.6667, 0.6667, 0.2615], ["H", 0.6667, 0.1667, 0.2615], ["H", 0.8333, 0.5, 0.2615], ["H", 0.0, 0.8333, 0.2615], ["H", 1.0, 0.3333, 0.2615], ["Y", 0.1996, 0.6456, 0.9269], ["Zr", 0.364, 0.6271, 0.7404], ["O", 0.5153, 0.0544, 0.9595], ["Zr", 0.9708, 0.6872, 0.6766], ["O", 0.3469, 0.7672, 0.7128], ["O", 0.2699, 0.6664, 0.8738], ["O", 0.2594, 0.1899, 0.7476], ["O", 0.6192, 0.6213, 0.8761], ["Zr", 0.1854, 0.0158, 0.6758], ["Zr", 0.7093, 0.7857, 0.8441], ["O", 0.3467, 0.92, 0.8252], ["O", 0.369, 0.0136, 0.7624], ["O", 0.9754, 0.3143, 0.704], ["O", 0.155, 0.1739, 0.6954], ["O", 0.9056, 0.7462, 0.9089], ["O", 0.0522, 0.8582, 0.7032], ["Y", 0.3856, 0.9, 0.8725], ["O", 0.1546, 0.3386, 0.65], ["O", 0.9153, 0.2739, 0.8516], ["O", 0.9073, 0.3647, 0.7804], ["Y", 0.5906, 0.954, 0.9303], ["O", 0.1028, 0.9171, 0.7889], ["O", 0.9294, 0.8252, 0.8417], ["Zr", 0.3493, 0.4729, 0.9398], ["Zr", 0.8777, 0.5464, 0.9371], ["O", 0.6194, 0.9268, 0.7708], ["O", 0.0192, 0.6427, 0.7607], ["O", 0.4052, 0.3634, 0.9076], ["O", 0.5341, 0.3221, 0.8517], ["O", 0.4336, 0.1283, 0.8988], ["Y", 0.1042, 0.2586, 0.8382], ["O", 0.1147, 0.2147, 0.7925], ["Zr", 0.3878, 0.5749, 0.876], ["O", 0.0067, 0.0022, 0.6496], ["Zr", 0.4572, 0.9384, 0.7882], ["Y", 0.6462, 0.4534, 0.6713], ["O", 0.6667, 0.8425, 0.9578], ["O", 0.4438, 0.2949, 0.7943], ["O", 0.1515, 0.7954, 0.9592], ["O", 0.0588, 0.6141, 0.7051], ["O", 0.9002, 0.1023, 0.7506], ["Y", 0.1087, 0.264, 0.74], ["O", 0.4957, 0.6899, 0.8374], ["O", 0.0641, 0.6689, 0.8194], ["O", 0.4756, 0.6608, 0.9147], ["O", 0.82, 0.4716, 0.8409], ["Zr", 0.1017, 0.5453, 0.7879], ["O", 0.1768, 0.3278, 0.9613], ["Y", 0.0287, 0.5143, 0.8578], ["O", 0.1634, 0.8743, 0.8736], ["Zr", 0.1417, 0.8721, 0.8299], ["O", 0.6829, 0.6064, 0.8195], ["O", 0.327, 0.6524, 0.65], ["O", 0.8392, 0.1853, 0.6461], ["O", 0.7046, 0.4571, 0.9096], ["Zr", 0.809, 0.0907, 0.8743], ["O", 0.7853, 0.8814, 0.8845], ["O", 0.361, 0.8606, 0.9184], ["Y", 0.9478, 0.1311, 0.6763], ["Zr", 0.996, 0.9114, 0.8838], ["Y", 0.2646, 0.9842, 0.9346], ["O", 0.0102, 0.1178, 0.8767], ["O", 0.1539, 0.4735, 0.8232], ["Zr", 0.3417, 0.2155, 0.876], ["O", 0.5238, 0.4918, 0.9597], ["O", 0.9926, 0.5396, 0.6487], ["O", 0.8073, 0.6483, 0.6483], ["O", 0.3259, 0.624, 0.9618], ["O", 0.6205, 0.133, 0.8002], ["O", 0.2134, 0.4453, 0.9065], ["O", 0.48, 0.3813, 0.7047], ["O", 0.0123, 0.5087, 0.9597], ["O", 0.6665, 0.2743, 0.7126], ["Y", 0.0447, 0.1763, 0.9274], ["O", 0.0016, 0.0181, 0.958], ["Y", 0.6695, 0.1519, 0.6753], ["O", 0.1686, 0.0762, 0.9058], ["O", 0.7256, 0.4738, 0.7667], ["Y", 0.8841, 0.6936, 0.7883], ["Y", 0.5329, 0.2915, 0.9366], ["O", 0.7978, 0.5708, 0.7048], ["Y", 0.8144, 0.1286, 0.7916], ["O", 0.3376, 0.0308, 0.7019], ["Y", 0.1297, 0.502, 0.6778], ["Y", 0.4912, 0.7985, 0.6789], ["Y", 0.1961, 0.8202, 0.7342], ["Y", 0.7367, 0.9042, 0.7364], ["O", 0.1427, 0.8427, 0.6499], ["O", 0.5153, 0.9731, 0.6497], ["O", 0.2173, 0.1054, 0.8376], ["Zr", 0.6915, 0.4913, 0.8677], ["O", 0.8197, 0.6629, 0.9611], ["O", 0.6006, 0.9812, 0.8813], ["O", 0.782, 0.988, 0.8305], ["O", 0.7194, 0.9857, 0.692], ["O", 0.2853, 0.474, 0.705], ["Zr", 0.2408, 0.1332, 0.7885], ["Y", 0.6327, 0.5661, 0.7376], ["Y", 0.4556, 0.4966, 0.8107], ["O", 0.1728, 0.4745, 0.755], ["O", 0.3065, 0.7336, 0.7719], ["Y", 0.6599, 0.3405, 0.8066], ["O", 0.9982, 0.5556, 0.9026], ["O", 0.7224, 0.3671, 0.9614], ["Zr", 0.3204, 0.3544, 0.6765], ["O", 0.6516, 0.2988, 0.646], ["O", 0.3395, 0.1718, 0.961], ["O", 0.8247, 0.1245, 0.9179], ["O", 0.4844, 0.4866, 0.649], ["O", 0.324, 0.3891, 0.8525], ["Y", 0.7, 0.7083, 0.9267], ["O", 0.3235, 0.1879, 0.65], ["Y", 0.8743, 0.441, 0.7334], ["O", 0.5568, 0.7043, 0.7157], ["O", 0.4641, 0.5568, 0.7662], ["O", 0.7914, 0.76, 0.7562], ["Y", 0.4527, 0.1953, 0.7316]]}, "definitions": "The barrier for holes is the channel's valence edge less the insulator's, and that for electrons is the insulator's conduction edge less the channel's. By our own rule, the glass's valence edge passes over one filled level for every 20 anions, which in oxides usually puts it 0.2 to 0.7 eV under the highest, and with nitrogen can put it further. Its conduction edge passes over up to as many empty levels that are spread over fewer than ten atoms.", "run_times": ["r²SCAN and HSE06 on the channel's crystal (4 atoms): 11 s on 16 vCPUs (Intel Xeon).", "melt, quench and vibrations of the glass with PET-MAD, 6 runs (100 atoms): 1,414 to 1,990 s each on 4 vCPUs (AMD EPYC).", "r²SCAN relaxation of the glass in the DFT code, 6 runs (100 atoms): 198 to 527 s each on 16 vCPUs (AMD EPYC, Intel Xeon).", "levels of the glass in the DFT code, once with HSE06 and twice with dielectric-dependent PBE0, 6 runs (100 atoms): 188 to 588 s each on 16 vCPUs (AMD EPYC, Intel Xeon).", "melt and quench of the insulator on the channel with PET-MAD, 10 runs (285 atoms): 1,338 to 1,732 s each on 16 vCPUs (AMD EPYC, Intel Xeon).", "r²SCAN relaxation of the stack in the DFT code, 10 runs (375 atoms): 435 to 827 s each on 16 vCPUs (AMD EPYC, Intel Xeon)."]}